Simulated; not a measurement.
{"material": "amorphous Al₇₀Ta₂₄Ti₆ oxide", "nominal_atomic_percent": {"Al": 25.27, "O": 63.9, "Ta": 8.66, "Ti": 2.17}, "how_its_cells_were_made": "The learned potential PET-MAD-S 1.6 cooled 6 melts of about 99 atoms (starting temperature 3800 to 4300 K) at 83 to 94 K/ps, with its pressure corrected to DFT's, to 45% of their starting temperature, and then to 300 K in a few ps. VASP, in r²SCAN+rVV10 without spin, then relaxed each glass's atoms and volume at 0 K. Springs kept the hot anions from pairing. So fast a quench leaves more disorder than a real glass has, and the composition may really crystallise or unmix.", "cell": "Number 2 of 6. One cell's values scatter about the glass's.", "atoms_in_the_cell": {"Al": 25, "O": 64, "Ta": 9, "Ti": 2}, "structure": {"method": "A learned potential's quench, last relaxed in r²SCAN+rVV10 by our DFT code.", "cubic_cell_side_angstrom": 10.556, "positions_angstrom": {"Al": [[2.86, 8.06, 4.04], [8.54, 9.97, 10.12], [5.0, 9.04, 2.73], [0.48, 3.86, 6.51], [6.1, 1.73, 2.67], [7.3, 2.14, 10.06], [0.7, 4.62, 4.01], [7.09, 4.8, 1.46], [7.53, 1.09, 5.33], [8.65, 0.95, 2.15], [0.26, 8.84, 7.84], [3.05, 4.64, 0.32], [6.37, 4.31, 4.36], [4.82, 5.89, 2.55], [2.3, 7.12, 8.87], [10.02, 5.85, 1.32], [1.8, 10.22, 10.04], [0.83, 6.79, 6.19], [4.6, 8.29, 7.55], [9.6, 9.07, 4.82], [7.76, 7.11, 3.41], [6.8, 9.02, 5.17], [3.5, 3.4, 3.45], [9.42, 7.26, 9.6], [8.85, 4.4, 9.28]], "O": [[9.26, 8.15, 3.3], [6.8, 2.81, 5.34], [6.45, 3.56, 2.65], [10.37, 10.41, 3.7], [2.34, 4.24, 4.61], [1.34, 10.01, 1.16], [8.43, 0.95, 9.29], [2.12, 2.34, 2.74], [8.44, 5.82, 2.1], [6.56, 8.61, 3.44], [5.62, 1.5, 9.78], [8.76, 7.33, 7.84], [0.98, 2.35, 7.23], [5.91, 8.05, 6.36], [6.77, 2.78, 8.22], [5.94, 0.12, 5.44], [3.33, 0.43, 10.23], [7.97, 7.46, 5.24], [4.07, 1.73, 7.02], [6.41, 5.91, 3.41], [7.61, 1.13, 3.55], [2.43, 6.88, 5.3], [1.64, 3.61, 0.3], [10.15, 1.92, 2.08], [0.74, 6.98, 7.97], [5.24, 0.23, 1.94], [7.86, 7.28, 10.46], [0.71, 1.0, 9.67], [9.11, 10.05, 1.26], [2.76, 6.23, 10.25], [7.33, 1.55, 1.17], [7.55, 3.91, 10.53], [5.75, 5.98, 0.93], [3.52, 6.87, 7.53], [5.97, 6.93, 8.47], [7.63, 5.06, 8.12], [9.76, 8.97, 9.34], [4.78, 4.41, 7.18], [8.27, 9.98, 5.47], [0.08, 3.02, 4.72], [9.56, 3.85, 7.56], [4.68, 8.89, 9.21], [8.64, 1.8, 6.59], [0.51, 5.09, 2.42], [4.59, 1.98, 3.84], [2.14, 0.91, 5.02], [4.03, 3.68, 9.73], [0.16, 8.39, 5.99], [3.74, 9.61, 6.65], [0.05, 5.39, 5.47], [9.78, 2.94, 9.82], [4.96, 8.56, 1.02], [10.44, 7.51, 0.84], [1.83, 8.91, 8.91], [10.46, 10.49, 7.38], [9.82, 5.59, 10.09], [3.74, 4.55, 2.02], [4.08, 7.36, 3.04], [7.33, 5.09, 5.71], [3.82, 9.58, 4.02], [6.84, 9.5, 10.12], [1.35, 8.23, 3.26], [1.96, 4.76, 7.06], [4.61, 4.69, 4.54]], "Ta": [[0.86, 1.54, 3.81], [10.07, 1.57, 8.04], [5.03, 10.39, 0.01], [3.43, 5.28, 6.11], [4.84, 2.86, 8.31], [7.32, 6.64, 6.97], [0.12, 8.92, 2.06], [6.06, 7.57, 10.25], [4.0, 0.46, 5.5]], "Ti": [[7.75, 3.56, 6.82], [0.48, 2.35, 0.42]]}}, "density": {"method": "The volume that VASP's r²SCAN+rVV10 gave after the learned potential's quench.", "known_error": "It was 4% from the measured density (root mean square) in 45 oxide glasses and dense films.", "g_per_cm3": 4.83}, "thermal_conductivity": {"method": "Calculated by the harmonic theory of Allen and Feldman, in r²SCAN+rVV10 without spin, by our plane-wave PAW DFT code. That relaxed the cell's atoms again at its volume, to 0.003 eV/Å, and found its force constants by perturbation theory, at 500 eV and Γ. They were interpolated to 4×4×4 wavevectors, with the long-ranged forces of the Born charges. A mode's diffusivity sums its couplings to the others by the heat flux, and we gave that sum's delta function a Gaussian's standard deviation of 1.4 meV, which is four spacings of the lower half of the modes. The modes have Bose–Einstein statistics, and the structure is frozen at every temperature. Anharmonicity, the long free paths of sound waves, any electrons' heat and a film's interfaces are left out.", "known_error": "It usually reads low, and it failed its check on films. For about 55 bulk oxide glasses at room temperature, it gave a median 0.8 of the measured value, and 0.65 to 1.1 for eight in ten. About a quarter of those were measured as diffusivities, which we multiplied by our own heat capacities. For 19 oxide and nitride films the median was 0.8 too, but that range was 0.5 to 1.6, and it predicted the changes between one laboratory's films no better than assuming none. In–Zn and In–Ga–Zn oxides read 0.45 to 0.75, and no oxide of Hf or Zr could be checked. Other temperatures are nearly unchecked, and the cold values can be much lower still, as Si₃N₄'s was at 100 K.", "at_300_k_w_per_m_k": 1.05, "along_x_y_and_z_at_300_k_w_per_m_k": [0.937, 1.18, 1.02], "by_temperature_w_per_m_k": {"100 K": 0.434, "150 K": 0.654, "200 K": 0.824, "250 K": 0.951, "300 K": 1.05, "400 K": 1.17, "500 K": 1.24, "600 K": 1.29}}, "dielectric_response": {"method": "Perturbation theory in r²SCAN+rVV10 by our DFT code, on a shifted 2×2×2 mesh, with the ions' part from the harmonic modes at Γ. One soft mode can dominate that part in a cell.", "known_error": "These weren't themselves checked against measurements. In 356 oxide cells both constants were a median 2% above those of a method in VASP, whose static constant erred by about 25% against measured oxides. That one was 1.6 to 1.8 times too high for five of nine films with much La or Zr, and only 0.4 to 0.6 of the four highest measured constants, those of Nb₂O₅, SrTa₂O₆, LaLuO₃ and a bismuth borate.", "electronic_dielectric_constant": 3.37, "static_dielectric_constant": 14.9, "mean_born_charges_e": {"Al": 3.0, "O": -2.05, "Ta": 5.35, "Ti": 3.95}}, "run_times": ["r²SCAN+rVV10 relaxation, perturbation theory with a field and Allen–Feldman sums in our DFT code (100 atoms): 475 s on 16 vCPUs (AMD EPYC)."]}